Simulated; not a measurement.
{"formula": "BaVTeO6", "space_group": "P-31c", "property": "relaxed structure and formation energy", "method": {"name": "r²SCAN", "program": "dft", "known_error": "On oxides and halides in our tests, it missed measured formation enthalpies by 0.07 eV per atom and volumes by 1% on average. Its competing phases and elements may have used any of our builds. Put on one zero, their energies agreed within 0.13 meV per atom in nine of ten, but about one magnetic run in fifty ended in another state."}, "notes": ["A learned potential took the relaxation's first steps, and DFT finished it. No distortion of lower symmetry was looked for, except any that an order of spins or orbitals brings, so the crystal may be unstable against one.", "The values with spin–orbit coupling rest on a further run, with no atom moved and the spins started along c. All the others leave it out.", "The hull is built from a list of measured and predicted phases of these elements, in the same method. Most of those were relaxed by a learned potential and then loosely by DFT, which in a few left the potential's cell as it was.", "In our tests the cohesive energies of 22 transition metals missed by 0.4 eV per atom on average, and a compound carries its elements' errors in proportion.", "The formation energy is relative to bcc Ba, bcc V, trigonal Te and O₂ molecules.", "Our list of phases has no other structure of this formula, so none was compared.", "Its gap is called direct or indirect in the zone of the magnetic cell, which is twice as large as the crystal's primitive cell and folds its bands.", "r²SCAN can choose the wrong magnetic order, or give one to a crystal that really has none."], "caution": "Some of these results are doubtful; see the notes after them.", "structure": {"cell": {"a": 5.203, "c": 11.444}, "sites": [["Ba", "2b", 0, 0, 0], ["V", "2c", "1/3", "2/3", 0.25], ["Te", "2d", "2/3", "1/3", 0.25], ["O", "12i", -0.0002, 0.3983, 0.654]], "relaxed_in": "r²SCAN", "before_relaxation": {"source": "a calculated one from the Alexandria database", "space_group": "P-31c", "cell": {"a": 5.281, "c": 11.587}, "sites": [["Ba", "2b", 0, 0, 0], ["V", "2c", "1/3", "2/3", 0.25], ["Te", "2d", "2/3", "1/3", 0.25], ["O", "12i", 0.0015, 0.3972, 0.6539]]}}, "values": {"formation_energy_eV_per_atom": -2.229, "energy_above_hull_meV_per_atom": 55, "cohesive_energy_eV_per_atom": 5.12, "band_gap_eV": 1.0, "gap_is_direct": false, "least_direct_gap_eV": 1.04, "density_g_per_cm3": 5.1, "volume_Å3_per_atom": 14.9, "magnetic_order": "antiferromagnetic", "kind_of_order_is_decided_in_this_method": true, "net_moment_μB_per_formula_unit": 0.0, "formation_energy_with_spin_orbit_eV_per_atom": -2.221, "band_gap_with_spin_orbit_eV": 1.0, "dimensions_of_bonding": 3, "is_polar": false, "nearest_neighbours_Å": {"V–O": 1.93, "Te–O": 1.94, "Ba–O": 2.72}, "neighbours": {"Ba": "6 O at 2.72 Å [BaO₆ octahedron, angles 83 to 97°; 6 more O at 3.59 Å]", "V": "6 O at 1.93 Å [VO₆ octahedron, angles 78 to 103°]", "Te": "6 O at 1.94 Å [TeO₆ octahedron, angles 78 to 103°]", "O": "1 V at 1.93 Å, 1 Te at 1.94 Å (V–O–Te 102°) and 1 Ba at 2.72 Å"}, "lowest_mixture_of_other_formulas": [{"formula": "Ba2V2TeO10", "space_group": "Pbca", "share_of_atoms": 0.833, "formation_energy_eV_per_atom": -2.53, "structure_is_by_analogy": true}, {"formula": "TeO2", "space_group": "P4_32_12", "share_of_atoms": 0.167, "formation_energy_eV_per_atom": -1.056, "structure_is_from": "the Materials Project"}], "energy_above_that_mixture_meV_per_atom": 55}, "notes_on_the_results": {"notes": ["Through its 6 O, Ba shares corners with 6 V and 6 Te. Through its 6 O, V shares edges with 3 Te, and corners with 6 Ba. Through its 6 O, Te shares edges with 3 V, and corners with 6 Ba.", "The relaxed crystal is itself among the listed phases, one from Alexandria.", "Without a U, the gap in r²SCAN of a compound with moments on an open d shell can be several times too narrow."]}, "run_times": {"relaxation_and_ground_state": ["The learned potential PET-OMat, first guess at the structure, which DFT may not use (18 atoms): 13 s on 4 vCPUs (AMD EPYC).", "r²SCAN single point, 6 runs (18 atoms): from 9 s (75 k-points, light settings) to 22 s (75 k-points, spin-polarised, light settings) on 4 vCPUs (AMD EPYC), summing to 1.7 min.", "r²SCAN single point, 7 runs (spin-polarised): from 12 s (36 atoms, 48 k-points, light settings) to 58 s (36 atoms, 96 k-points) on 16 vCPUs (AMD EPYC), summing to 2.6 min.", "r²SCAN relaxation, 2 runs (spin-polarised): 15 s (18 atoms, 75 k-points, 6 steps) and 33 s (36 atoms, 24 k-points, 5 steps) on 16 vCPUs (AMD EPYC).", "r²SCAN single point with band energies, 3 runs (36 atoms, spin-polarised): from 17 s (12 k-points, bands at 11 k-points) to 70 s (96 k-points, bands at 35 k-points) on 16 vCPUs (AMD EPYC), summing to 2.5 min.", "r²SCAN+SOC single point with band energies (36 atoms, 12 k-points, bands at 11 k-points): 4.7 min on 16 vCPUs (AMD EPYC).", "Together these used 3.0 vCPU-hours."]}}